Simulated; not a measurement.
{"formula": "UWC2", "space_group": "Pnma", "property": "plasma frequency and Fermi velocity", "method": {"name": "r²SCAN", "program": "The DFT code and BoltzTraP2 26.3.1", "known_error": "In our tests on 28 metals, its plasma frequencies missed the measured ones by 13% in the median and were mostly too high, most of all in the magnets Fe and FeSn, at 1.7 and 2.6 times the measured."}, "notes": ["BoltzTraP2 interpolated the bands from 1050 irreducible k-points. The sums over the Fermi surface are at 300 K, without spin–orbit coupling. The plasma frequency is Drude's, unscreened. All electrons are taken to have one mean free path λ, which isn't calculated. Correlations that make electrons heavier are left out.", "In reality an actinide's 5f bands are much changed by spin–orbit coupling and by correlation, which are left out, so these figures are only a rough guide wherever those bands reach the Fermi level.", "These are the figures of the magnetic order that is given, and can change much with that order.", "The remaining notes are on the crystal's structure and ground state.", "A partly filled 5f shell has several states in r²SCAN, and a calculation can end in one that is up to 0.1 eV per atom above the lowest, with another gap and another ranking of the magnetic orders. In our tests, r²SCAN's volumes for metals with moments on uranium ran from 4% too small to 7% too large. In our tests against measurement, r²SCAN bound uranium's carbides too weakly, by 0.05 to 0.3 eV per atom, and most where they have least carbon.", "DFT can miss strong correlation in the 5f bands of uranium, so the real states at the Fermi level may be quite different.", "r²SCAN can give a metal moments that are too large, or that the real one lacks, and can choose the wrong order."], "caution": "The crystal's structure or ground state is in some doubt; see the notes after the results.", "structure": {"cell": {"a": 5.694, "b": 3.254, "c": 10.963}, "sites": [["U", "4c", 0.0793, 0.25, 0.1414], ["W", "4c", 0.4214, 0.25, 0.897], ["C", "4c", 0.166, 0.25, 0.7546], ["C", "4c", 0.2451, 0.25, 0.491]], "relaxed_in": "r²SCAN", "starting_structure": "a calculated one from the Materials Project"}, "values": {"plasma_frequency_eV": 1.87, "rms_fermi_velocity_1e5_m_per_s": 1.73, "resistivity_times_mean_free_path_1e-16_ohm_m2": 25.9, "lowest_plasma_frequency_eV": 1.24, "highest_plasma_frequency_eV": 2.35, "resistivity_times_mean_free_path_along_best_axis_1e-16_ohm_m2": 16.2, "resistivity_times_mean_free_path_along_worst_axis_1e-16_ohm_m2": 53.6}, "ground_state": {"method": "r²SCAN", "program": "dft", "energy_above_hull_meV_per_atom": 0, "magnetic_order": "antiferromagnetic"}, "notes_on_the_results": {"notes": ["The plasma frequency is 2.35 eV along b, 1.86 along c and 1.24 along a, with a root mean square of 1.87. On their own k-mesh, these sums have 0.57 states per eV and atom at the Fermi level.", "The resistivity times λ is 16.2 × 10⁻¹⁶ Ω m² along b, 28.2 along c and 53.6 along a, with a harmonic mean of 25.9.", "The remaining notes are on the crystal's structure and ground state.", "Learned potentials relaxed some other structures of this formula and put them higher, and DFT didn't calculate them, so one may still be lower.", "The ground state's moments on uranium are the spins alone, without the orbital moments that spin–orbit coupling brings. The real moments on uranium, and their order, may be quite different, and in many such metals they vanish.", "Spin–orbit coupling takes the ground state's density of states at the Fermi level from 0.56 to 0.70 per eV per atom."]}, "run_times": {"this_property": ["r²SCAN single point with band energies, 11 runs (32 atoms, 256 k-points, spin-polarised): from 2.4 min (bands at 59 k-points) to 18 min (bands at 203 k-points) on 16 vCPUs, summing to 84 min.", "BoltzTraP2, band interpolation and Boltzmann transport, 4 runs (32 atoms): from 7 s (40 bands, 407 irreducible k-points) to 12 s (40 bands, 1,050 irreducible k-points) on 4 vCPUs, summing to 36 s.", "Together these used 22 vCPU-hours."]}}